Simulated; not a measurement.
{"formula": "KAg2GaF6", "space_group": "P2_1/c", "property": "spin–orbit splittings at the band edges", "method": {"name": "r²SCAN with spin–orbit coupling", "program": "dft", "known_error": "In our tests on 11 semiconductors with no atom heavier than tellurium, r²SCAN's split-off energies were typically 5% under the measured ones (in Carrier and Wei, arXiv:cond-mat/0403409), while its gaps are usually too narrow, and its spin splittings have had only one test against measurement (Sakano et al., arXiv:1205.3005)."}, "notes": ["The bands, and so the gap, were made self-consistent with spin–orbit coupling, with no atom moved.", "The crystal has an inversion, which with time reversal keeps every level twofold, so no band's spins are split.", "Coordinates of k are in the reciprocal axes of the conventional cell.", "The remaining notes are on the crystal's structure and ground state.", "r²SCAN puts Cu's and Ag's filled d levels too high, so such a compound's gap is typically 1 to 2 eV too narrow, and can close."], "values": {"r²SCAN_gap_without_the_coupling_eV": 2.47, "r²SCAN_gap_with_the_coupling_eV": 2.4, "valence_top_at": "zone-boundary point k = (0.5, 0, 0)", "conduction_bottom_at": "Γ", "valence_spin_splitting_meV": 0, "valence_spin_splitting_coefficient_α_eV_Å": 0, "conduction_spin_splitting_meV": 0, "conduction_spin_splitting_coefficient_α_eV_Å": 0}, "structure": {"cell": {"a": 5.789, "b": 6.153, "c": 9.985, "beta": 124.43}, "sites": [["K", "2a", 0, 0, 0], ["Ag", "4e", 0.2226, 0.0464, 0.739], ["Ga", "2d", 0.5, 0, 0.5], ["F", "4e", 0.1927, 0.1588, 0.4637], ["F", "4e", 0.2565, 0.745, 0.8995], ["F", "4e", 0.418, 0.0965, 0.2958]], "relaxed_in": "r²SCAN", "starting_structure": "a calculated one from the Alexandria database"}, "ground_state": {"method": "r²SCAN", "program": "dft", "energy_above_hull_meV_per_atom": 17, "magnetic_order": "none"}, "notes_on_the_results": {"notes": ["Without the coupling, neither edge is a threefold level that lies clear of the other bands, so no split-off energy is given."]}, "run_times": {"this_property": ["r²SCAN+SOC single point with band energies (20 atoms, 36 k-points, with a search for the band edges over many further k-points): 28 s on 16 vCPUs (Intel Xeon)."]}}